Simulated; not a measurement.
{"formula": "Pd3Bi2", "space_group": "Ibam", "property": "Bader charges", "method": {"name": "r²SCAN, with Bader's analysis of the density", "program": "our DFT code", "known_error": "In our tests on over 100 crystals, our DFT code's and VASP's mean charges of an element differed by 0.01 e in the median, and by about 0.3 e at most, in perchlorates, where our DFT code's match a calculation with all the electrons."}, "notes": ["Sites are numbered by element in the order of the structure's list, and are given only where an element's atoms differ by 0.05 e or more.", "A Bader charge is not an oxidation state: in a salt it's usually smaller, and in an alloy it also counts how the atoms share the space.", "Our own script averages the atoms' charges, and gives any maximum of the density on a bond between two like atoms of a non-metal or metalloid to those atoms.", "Electrons between the atoms, as in an electride, count as an atom's unless the density has a maximum there.", "The values leave out spin–orbit coupling."], "structure": {"cell": {"a": 6.678, "b": 11.363, "c": 5.437}, "sites": [["Pd", "4a", 0, 0, 0.25], ["Pd", "8j", 0.1423, 0.4032, 0], ["Bi", "8j", 0.2444, 0.1552, 0]], "relaxed_in": "r²SCAN", "starting_structure": "a calculated one from the Alexandria database"}, "values": {"mean_charges_e": {"Pd": -0.32, "Bi": 0.48}, "charges_of_unlike_sites_e": {"Pd1": -0.36, "Pd2": -0.3}, "mean_basin_volumes_Å3": {"Pd": 18.7, "Bi": 23.6}}, "ground_state": {"method": "r²SCAN", "program": "our DFT code", "energy_above_hull_meV_per_atom": 17, "magnetic_order": "none"}, "run_times": {"this_property": ["Our DFT code, r²SCAN single point with Bader charges (10 atoms, 480 k-points): 42 s on 4 vCPUs (AMD EPYC)."]}}